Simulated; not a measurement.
{"formula": "BaCaMgSn2", "space_group": "I-4m2", "property": "electric field gradients and quadrupole couplings", "method": {"name": "r²SCAN", "program": "dft", "known_error": "In our tests on 74 crystals, 83 quadrupole couplings of various elements lay typically 10% from the measured ones, and within 25% four times in five, though small ones can be far off."}, "notes": ["The gradients are for atoms at rest. Vzz is the tensor's principal value of largest size. A coupling is the size of eQVzz/h, for the isotope's tabulated quadrupole moment Q (Stone, IAEA, INDC(NDS)-0833, 2021).", "Spin–orbit coupling is left out, which can move the gradients at and beside Sn. In our tests it moved some heavy elements' by next to nothing, and Bi's in Bi₂Se₃ by over half."], "caution": "Some of these results are doubtful; see the notes after them.", "structure": {"cell": {"a": 5.057, "c": 12.905}, "sites": [["Ba", "2a", 0, 0, 0], ["Ca", "2c", 0, 0.5, 0.25], ["Mg", "2d", 0, 0.5, 0.75], ["Sn", "4e", 0, 0, 0.3875]], "relaxed_in": "r²SCAN", "starting_structure": "a calculated one from the Alexandria database"}, "values": {"sites": {"Ba": {"Vzz_1e21_V_per_m2": 4.83, "asymmetry": 0.0, "isotope": "137Ba", "quadrupole_coupling_size_MHz": 27.6, "highest_NQR_line_MHz": 13.8}, "Ca": {"Vzz_1e21_V_per_m2": -1.12, "asymmetry": 0.0, "isotope": "43Ca", "quadrupole_coupling_size_MHz": 1.11, "highest_NQR_line_MHz": 0.238}, "Mg": {"Vzz_1e21_V_per_m2": 0.1, "asymmetry": 0.0, "Vzz_axis": "along c", "isotope": "25Mg", "quadrupole_coupling_size_MHz": 0.477, "highest_NQR_line_MHz": 0.143}, "Sn": {"Vzz_1e21_V_per_m2": -22.3, "asymmetry": 0.65}}}, "ground_state": {"method": "r²SCAN", "program": "dft", "energy_above_hull_meV_per_atom": 89, "magnetic_order": "none"}, "notes_on_the_results": {"notes": ["At Ba, Ca and Sn, a coarser mesh of k-points may change the gradient by up to a quarter, or by 0.04 × 10²¹ V/m² where it is small."]}, "run_times": {"this_property": ["r²SCAN single point with electric field gradients (5 atoms, 3,087 k-points): 11 s on 16 vCPUs (AMD EPYC).", "r²SCAN single point with electric field gradients (5 atoms, 1,125 k-points): 17 s on 4 vCPUs (AMD EPYC).", "Together these used 4.1 vCPU-minutes."]}}